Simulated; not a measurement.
{"formula": "NaSrBi", "space_group": "P-62m", "property": "band gap", "method": {"name": "HSE06, without phonons or spin–orbit coupling, but for the values that name the coupling", "program": "dft", "known_error": "In our tests on 56 compounds of Tl, Pb or Bi, HSE06 without spin–orbit coupling missed the measured gap by 0.5 eV on average, and was usually too wide."}, "notes": ["The change that spin–orbit coupling makes to the gap is from HSE06 made self-consistent with it.", "The gap with the coupling is the one to compare with measurement.", "In our tests on 16 gaps under 4 eV, HSE06 with the coupling was 0.2 eV narrower than measured on average, and it can be 1 eV narrower in an ionic crystal.", "The remaining notes are on the crystal's structure and ground state.", "The ground state's two gaps alone don't show whether spin–orbit coupling has inverted the bands."], "caution": "Some of these results are doubtful; see the notes after them.", "structure": {"cell": {"a": 8.338, "c": 4.93}, "sites": [["Na", "3f", 0.2409, 0, 0], ["Sr", "3g", 0.5816, 0, 0.5], ["Bi", "1b", 0, 0, 0.5], ["Bi", "2c", "1/3", "2/3", 0]], "relaxed_in": "r²SCAN+rVV10", "starting_structure": "a calculated one, made by putting other elements into a structure from the Materials Project or the Crystallography Open Database and relaxing it with the learned potential PET-OMat"}, "values": {"band_gap_eV": 0.79, "gap_type": "direct", "valence_top_at": "Γ", "conduction_bottom_at": "Γ", "least_direct_gap_eV": 0.79, "band_gap_with_spin_orbit_eV": 0.28, "least_direct_gap_with_spin_orbit_eV": 0.28}, "ground_state": {"method": "r²SCAN+rVV10", "program": "dft", "energy_above_hull_meV_per_atom": 0, "band_gap_eV": 0.82, "band_gap_with_spin_orbit_eV": 0.38, "magnetic_order": "none"}, "notes_on_the_results": {"notes": ["In so narrow a gap the coupling may have inverted the bands, which this calculation doesn't check."]}, "run_times": {"this_property": ["HSE06 single point with band energies, 3 runs (9 atoms, bands at 1 k-point): from 7 s (16 k-points) to 32 s (96 k-points) on 16 vCPUs, summing to 53 s.", "HSE06+SOC single point (9 atoms, 36 k-points): 87 s on 16 vCPUs (AMD EPYC).", "Together these used 37 vCPU-minutes."]}}